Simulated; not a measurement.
{"material": "FeAl on CdTe(110)", "family": "semiconductors under one contact", "design": {"semiconductor": "CdTe", "face": "(110)", "contact": "FeAl"}, "method": "Our DFT code. The contact is strained by up to 7% to fit the semiconductor's face, in up to eight orientations. For each, the learned potential PET-MAD searches where the two crystals end and how their outer atoms lie. Cells are ranked by its interface energy plus its energy for straining 1 nm of the contact. The lowest four, of those within 0.4 J/m² of the lowest, are relaxed in r²SCAN with PAW at 480 eV. Each alternates semiconductor and contact, with no vacuum and two interfaces, which are searched separately. Unless the face is polar, its barrier is the mean of the two. The electrostatic potential in the semiconductor's middle places the bulk's HSE06 band edges against r²SCAN's Fermi level, and the result is the mean over the cells. A cell's k-mesh is shifted to leave out the zone's centre and its other high-symmetry points, so that r²SCAN's narrow gap holds the Fermi level back less. VASP supplied the edges' small steps from the k-mesh to the true extrema, and the valence edge's rise by spin–orbit coupling.", "check_against_measurements": {"summary": "The calculated electron barriers were compared with 84 published values, for cleanly laid metals and a few silicides on 16 semiconductors, and their difference between two semiconductors under one contact was 0.42 eV off (root mean square), or 0.38 eV without two partly finished cases. Diamond, SiC, GaN and ZnO were then set aside, as their barriers had been 0.6 to 1.2 eV off in separate checks of changing the contact, and on the other eleven it was 0.30 eV off, against 0.58 eV for predicting none, with barriers that were 0.16 eV too low on average, and nearly 0.4 eV on ZnS, ZnTe and CdTe. The difference between two contacts on one III–V crystal was worse than predicting none, and so was that between two nitrides or other such compounds on Si or Ge. On Ge, counting a later comparison, six of the seven contacts that were calculated under 0.35 eV measure 0.49 to 0.60. The ordered alloys, InAs, GaSb, AlSb, AlP, BP, BAs, BeTe, CdSe, the polar faces of CdS, compound contacts on any of these but Si and Ge, hole barriers, interface energies and the effect of changing the face are unchecked.", "properties": {"electron barrier": {"bar": "missed, with an error in a change of 0.42 eV, against a bar of 0.40 and 1.50 for predicting no change, once two partly finished cases are counted", "least_change_taken_as_resolved": "0.45 eV"}}, "failed": {"a barrier's change between two contacts on one III–V crystal": "an error in a change of 0.22 eV, against a bar of 0.40 and 0.17 for predicting no change", "a barrier's change between two nitrides or other such compounds on Si or Ge": "an error in a change of 0.36 eV, against a bar of 0.40 and 0.26 for predicting no change"}}, "no_result": "3 of its 4 cells gave no result, as their electrons didn't reach self-consistency, their distances or energies were impossible, or their runs were lost.", "run_times": ["structure search with the learned potential PET-MAD, 4 runs (101 to 187 atoms): 613 to 1,096 s each on 16 vCPUs (AMD EPYC, Intel Xeon).", "r²SCAN relaxation in our DFT code, with no result, 2 runs: 5,992 to 11,605 s each on 16 vCPUs (AMD EPYC).", "a step, with no result: 9,314 s on 60 vCPUs (Intel Xeon).", "r²SCAN relaxation in our DFT code (175 atoms): 3,713 s on 16 vCPUs (AMD EPYC).", "r²SCAN single point in our DFT code (175 atoms): 303 s on 60 vCPUs (AMD EPYC)."]}